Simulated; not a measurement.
{"formula": "CaMn(SeO4)2", "space_group": "I-4m2", "property": "band gap and magnetic moments under pressure", "method": {"name": "r²SCAN+U (U = 1.7 eV on Mn), from cells of slightly less and more volume with the shape and atoms relaxed, at 0 K", "program": "dft", "known_error": "In our tests of r²SCAN on nine mostly stiff crystals without moments, the gap's dE/d ln V was on average 1.0 eV from the measured one and its dE/dP 7 meV per GPa, though a soft crystal's error per GPa can be many times that, and those tests say nothing of a magnet's slopes."}, "notes": ["The remaining notes are on the crystal's structure and ground state.", "In our tests on oxides of divalent Mn or Ni, the gap in r²SCAN with a U was mostly too narrow, by up to 1.8 eV.", "r²SCAN+U can choose the wrong magnetic order, or give one to a crystal that really has none."], "caution": "Some of these results are doubtful; see the notes after them.", "structure": {"cell": {"a": 7.098, "c": 6.198}, "sites": [["Ca", "2a", 0, 0, 0], ["Mn", "2c", 0, 0.5, 0.25], ["Se", "2b", 0, 0, 0.5], ["Se", "2d", 0, 0.5, 0.75], ["O", "8i", 0.1825, 0, 0.6647], ["O", "8i", 0.3224, 0, 0.0802]], "relaxed_in": "r²SCAN+U (U = 1.7 eV on Mn)", "starting_structure": "a calculated one from the Alexandria database"}, "values": {"gap_slope_with_pressure_meV_per_GPa": 10.4, "gap_slope_with_log_volume_eV": -0.81, "least_direct_gap_slope_with_log_volume_eV": null, "log_moment_slope_with_log_volume": 0.03, "hydrostatic_bulk_modulus_GPa": 77.8}, "ground_state": {"method": "r²SCAN+U", "program": "dft", "energy_above_hull_meV_per_atom": 65, "band_gap_eV": 3.77, "magnetic_order": "antiferromagnetic"}, "notes_on_the_results": {"notes": ["With 2% less and more volume (steps of 0.02 in ln V), and the shape and atoms relaxed, in the same magnetic order, the pressure changes by +1.67 and −1.44 GPa, which is a bulk modulus of 77.8 GPa. Each 1% of volume changes a by 0.45% and c by 0.09%.", "The r²SCAN+U gap changes by +15 meV when squeezed and by −17 meV when stretched, so dE/d ln V is −0.81 eV and dE/dP is 10.4 meV per GPa.", "The least direct gap changes by −11 meV when squeezed and by −17 meV when stretched. Those make no single slope. The squeezed side alone gives a dE/d ln V of 0.55 eV and the stretched side −0.86, and neither counts as a result.", "The integral of the spin density's size, which is 0.42 μB per atom, changes by −0.07% when squeezed and by +0.06% when stretched, so d ln m/d ln V is 0.03.", "A slope of under 1 eV in the volume is within the method's error, so even its sign is unsure."]}, "run_times": {"this_property": ["r²SCAN+U relaxation in a fixed cell, 6 runs (24 atoms, 120 k-points, spin-polarised): from 36 s (3 steps) to 45 s (4 steps) on 16 vCPUs (AMD EPYC), summing to 4.1 min.", "r²SCAN+U single point with band energies, 3 runs (24 atoms, 120 k-points, bands at 54 k-points, spin-polarised): 42 to 49 s each on 16 vCPUs (AMD EPYC), summing to 2.3 min.", "Together these used 1.7 vCPU-hours."]}}